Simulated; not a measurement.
{"formula": "AuSe2", "space_group": "P2_1/m", "property": "electric field gradients and quadrupole couplings", "method": {"name": "r²SCAN", "program": "dft", "known_error": "These runs use's own PAW data, which differ from the ground state's."}, "notes": ["The gradients are for atoms at rest. Vzz is the tensor's principal value of largest size. A coupling is the size of eQVzz/h, for the isotope's tabulated quadrupole moment Q (Stone, IAEA, INDC(NDS)-0833, 2021). A site's number counts its element's sites in the structure's order.", "Spin–orbit coupling is left out, which can move the gradients at and beside Au. In our tests it moved some heavy elements' by next to nothing, and Bi's in Bi₂Se₃ by over half."], "caution": "Some of these results are doubtful; see the notes after them.", "values": {"sites": {"Au1": {"Vzz_1e21_V_per_m2": 22.2, "asymmetry": 0.45, "Vzz_axis": "at 89° to its shortest bond (to Se)", "isotope": "197Au", "quadrupole_coupling_size_MHz": 293, "highest_NQR_line_MHz": 151}, "Au2": {"Vzz_1e21_V_per_m2": -29.9, "asymmetry": 0.21, "Vzz_axis": "towards a neighbouring Se", "isotope": "197Au", "quadrupole_coupling_size_MHz": 395, "highest_NQR_line_MHz": 199}, "Se1": {"Vzz_1e21_V_per_m2": -21.3, "asymmetry": 0.32}, "Se2": {"Vzz_1e21_V_per_m2": -31.4, "asymmetry": 0.49}, "Se3": {"Vzz_1e21_V_per_m2": -43.5, "asymmetry": 0.95}}}, "structure": {"cell": {"a": 4.458, "b": 7.817, "c": 8.273, "beta": 92.15}, "sites": [["Au", "2a", 0, 0, 0], ["Au", "2e", 0.409, 0.25, 0.6476], ["Se", "2e", 0.3335, 0.25, 0.9436], ["Se", "2e", 0.4149, 0.25, 0.3482], ["Se", "4f", 0.081, 0.0074, 0.3003]], "relaxed_in": "r²SCAN", "starting_structure": "a calculated one, made by putting other elements into a structure from the Materials Project or the Crystallography Open Database and relaxing it with the learned potential PET-OMat"}, "ground_state": {"method": "r²SCAN", "program": "dft", "energy_above_hull_meV_per_atom": 30, "magnetic_order": "none"}, "notes_on_the_results": {"notes": ["By Löwdin's projections in the DFT code, Au1's d orbitals hold 9.47 electrons, and dxy + dx²−y² − (dxz + dyz)/2 − dz² is −0.36, with z along the axis of Vzz; Au2's d orbitals hold 9.67 electrons, and dxy + dx²−y² − (dxz + dyz)/2 − dz² is +0.17, with z along the axis of Vzz. These counts move charge from anions to cations, so they compare only between sites with like neighbours, and to about 0.03 electron. A positive imbalance makes Vzz more positive, but uneven p orbitals, which aren't counted, often outweigh it.", "The gradient at Au1 and Au2 is less sure than the known error says. Those of linear gold(I) were 11 to 38% too small, and those of square-planar gold(III) up to 1.9 mm/s off, most of all where the measured one is near zero.", "At Se1, Se2 and Se3, a coarser mesh of k-points may change the gradient by up to a quarter, or by 0.04 × 10²¹ V/m² where it is small.", "Where the asymmetry is near 1, Vzz's sign and axis say little."]}, "run_times": {"this_property": ["r²SCAN single point with electric field gradients (12 atoms, 660 k-points): 37 s on 16 vCPUs (Intel Xeon).", "r²SCAN single point with electric field gradients on a coarser k-mesh as a check (12 atoms, 330 k-points): 60 s on 4 vCPUs (Intel Xeon).", "r²SCAN single point (12 atoms, 330 k-points): 27 s on 16 vCPUs (AMD EPYC).", "Together these used 21 vCPU-minutes."]}}